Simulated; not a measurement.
{"formula": "SnNb2O6", "space_group": "C2/c", "property": "the band gap in the modified Becke–Johnson potential, a semilocal stand-in for a hybrid", "method": {"name": "the mBJ potential, starting from the crystal as relaxed in r²SCAN", "program": "VASP 6.6.1", "run_in": "mBJ", "in_general": "Tran and Blaha's potential (2009) is made for gaps. It is self-consistent on the ground state's structure and magnetic order, without spin–orbit coupling. In our tests against measured gaps, it erred by 0.2 eV without bias for 29 common s–p semiconductors, where r²SCAN was 0.55 too low. mBJ averaged 0.7 too low for wide-gap insulators, 0.4 for empty d shells and 1.3 for copper(I). Open d shells can be far off. VASP gives the potential and its levels, and our own scripts find the band edges.", "caveats": ["The authors of mBJ fitted its two parameters to the measured band gaps of 23 solids, and this crystal may have been among them."]}, "structure": {"cell": {"a": 17.168, "b": 4.892, "c": 5.586, "beta": 91.4}, "sites": [["Sn", "4e", 0, 0.2273, 0.25], ["Nb", "8f", 0.1699, 0.2407, 0.6749], ["O", "8f", 0.0729, 0.0804, 0.5931], ["O", "8f", 0.1435, 0.4605, 0.9267], ["O", "8f", 0.2192, 0.0607, 0.3508]], "relaxed_in": "r²SCAN", "starting_structure": "a measured one from the Crystallography Open Database"}, "values": {"band_gap_in_mBJ_in_eV": 1.76, "excess_of_the_least_direct_gap_over_the_band_gap_in_mBJ_in_eV": 0.12}, "notes_on_the_results": {"notes": ["Band gap in mBJ, by VASP, on the structure that r²SCAN gave: 1.76 eV, indirect, from the zone-boundary point k = (1, 0, 0) to a point near k = (1, 0.26, −0.17). The least direct gap is 1.88 eV, at a point near k = (0.98, 0.18, 0.07). Here k is in the reciprocal axes of the conventional cell.", "The potential's strength c, which follows from the cell's mean of |∇ρ|/ρ, is 1.39. Becke and Johnson's own potential has c = 1.", "Band gap in r²SCAN itself, by our DFT code in the ground state: 1.93 eV, indirect, from the zone-boundary point k = (1, 0, 0) to a point near k = (0.98, 0.27, −0.14)."]}, "run_times": {"this_calculation": ["VASP, mBJ ground state and band-edge search (18 atoms, 36 k-points): 5.8 min on 16 vCPUs (Intel Xeon)."]}}